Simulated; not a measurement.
{"formula": "Hf2ZnAl", "space_group": "Amm2", "property": "orbital make-up of the electronic states", "method": {"name": "r²SCAN, with Löwdin's projections of the states", "program": "our DFT code", "known_error": "In our tests on 61 crystals, our DFT code and VASP agreed within 0.05 eV on a centre and 1 point on a share nine times in ten, but another choice of orbitals often changes a share by 10 to 60% of itself, and typically moves a centre by 0.1 eV, or by 0.3 for an early metal's d and 0.7 for a metal's p."}, "notes": ["Our DFT code projects the states on free atoms' orbitals, made orthogonal by Löwdin's method, and our own script averages over energy, so counts and shares are approximate.", "A shell's centre is the mean energy of the middle 80% of its filled states, over all its element's atoms, and its marks are the means around their 10% and 90% points. Its count includes its share of the bonds, so a formally empty shell has one too.", "In our tests against measurement (in arXiv:1505.05245 and arXiv:2007.11150), r²SCAN put the d states of Zn and Cd 1.6 to 3.2 eV too high.", "Energies are from the Fermi level, and states are counted down to −17 eV. A shell may have gaps between its marks, so its centre is a mean and needn't be a level. Weight in a distant band can pull a mark far out, and the centre too.", "Densities of states are of both spins, and are converged to about 5%, except beside narrow peaks and in dips. Those at the Fermi level are averaged over about 0.1 eV, so beside a steep edge they take in its tail.", "The rest of the states lies in shells that aren't named, such as most elements' outer s, or in no orbital, as between the atoms. Most metals' empty p shells aren't projected on, so their neighbours' counts and shares take in part of that weight.", "These states are calculated without spin–orbit coupling, which would split Hf 5d."], "values": {"filled_shells": {"Hf 5d": {"electrons_per_atom": 3.2, "centre_eV": -1.66, "lower_mark_eV": -4.9, "upper_mark_eV": -0.3}, "Zn 3d": {"electrons_per_atom": 9.9, "centre_eV": -7.33, "lower_mark_eV": -7.5, "upper_mark_eV": -7.1}, "Al 3p": {"electrons_per_atom": 2.6, "centre_eV": -2.7, "lower_mark_eV": -6.4, "upper_mark_eV": -0.7}}, "states_at_the_fermi_level_per_eV_per_atom": 0.59, "mean_states_per_eV_per_atom_in_ranges_from_the_fermi_level": {"−1.5 to 0 eV": 0.83, "−0.3 to 0 eV": 0.74, "0 to 0.3 eV": 0.6, "0 to 1.5 eV": 0.46}, "shares_at_the_fermi_level_percent": {"Hf 5d": 81, "Al 3p": 8, "Zn 3d": 1, "the rest": 10}, "states_at_the_fermi_level_per_eV_per_atom_of_its_element": {"Hf 5d": 0.95, "Zn 3d": 0.023, "Al 3p": 0.2}}, "structure": {"cell": {"a": 4.142, "b": 3.288, "c": 10.861}, "sites": [["Hf", "2a", 0, 0, 0], ["Hf", "2b", 0.5, 0, 0.3331], ["Zn", "2a", 0, 0, 0.7361], ["Al", "2b", 0.5, 0, 0.6011]], "relaxed_in": "r²SCAN", "starting_structure": "a calculated one from the Alexandria database"}, "ground_state": {"method": "r²SCAN", "program": "our DFT code", "energy_above_hull_meV_per_atom": 31, "magnetic_order": "none"}, "notes_on_the_results": {"notes": ["Within 1.5 eV of the Fermi level the density of states, per eV and atom and averaged over about 0.1 eV, is highest (1.23) at −0.35 eV. It stays above half of that from −1.43 to −0.08 eV. Within 1.5 eV of the Fermi level it is lowest (0.37) at +1.35 eV."]}, "run_times": {"this_property": ["Our DFT code, r²SCAN single point with density of states (4 atoms, 1,089 k-points, 7,056-point k-mesh for the density of states): 23 s on 16 vCPUs (AMD EPYC)."]}}